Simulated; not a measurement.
{"material": "amorphous Ta₂O₅ on GaN", "family": "amorphous insulators on GaN and silicon carbide", "design": {"channel": "GaN", "host": "Ta", "guest": null, "share": 0.2, "nitrogen": 0}, "what": "one cell of amorphous Ta₂O₅", "formula": "Ta28O70", "method": "Quenched from the melt with the learned potential PET-MAD, which also gave the vibrations, and relaxed with its cell in r²SCAN (our DFT code). The gap with vibrations is from one snapshot, so its difference from the gap at rest is noisy. A gap is at Γ. It passes over one filled level for every 20 anions, and up to as many empty ones that are spread over fewer than ten atoms. The optical permittivity is from r²SCAN in VASP.", "check_against_measurements": {"summary": "Barriers for holes were compared with 18 photoemission values from three groups, mostly of simple oxides on GaN. A change of insulator within one group's values was 0.63 eV off, against 1.03 eV for predicting no change, but among the metal oxides alone it was hardly better than predicting no change. Barriers for electrons failed the same check (1.6 eV off, no better than no change), and oxynitrides, the interface's own dipole and the other properties are unchecked.", "properties": {"barrier for holes": {"bar": "missed, with an error in a change of 0.63 eV, where 0.5 was allowed and predicting no change gives 1.03", "least_change_taken_as_resolved": "0.65 eV"}}, "failed": {"barrier for electrons": "an error in a change of 1.63 eV, against a bar of 0.50 and 1.60 for predicting no change"}}, "caveats": ["The hybrid's gaps of these glasses can miss those of real films by about 2 eV either way. Silica's is 9.9 eV against a measured 8.9 (Afanas'ev and Stesmans, 2000), and MgO's barriers on GaN are 2.3 eV for holes and 0.1 for electrons, against a measured 1.2 and 2.8 (Supardan and colleagues, 2019)."], "caution": "Some of these results are doubtful; see the notes after them.", "quench_ps": 13.8, "partly_crystallised": false, "density_g_cm3": 6.945, "optical_permittivity_zz": 3.896, "gap_ev": {"r2scan": 3.984, "hse06": 5.054, "dielectric_dependent_pbe0": 5.884, "dielectric_dependent_pbe0_with_vibrations": 5.594}, "cations": {"Ta": {"anions_around": 5.464, "median_bond_angstrom": 1.941}}, "largest_force_left_ev_angstrom": 0.064, "structure_from_learned_potential": {"lattice_angstrom": [[11.345, 0.0, 0.0], [0.0, 11.345, 0.0], [0.0, 0.0, 11.345]], "sites_fractional": [["Ta", 0.3417, 0.258, 0.7181], ["Ta", 0.0633, 0.159, 0.6314], ["Ta", 0.9592, 0.3103, 0.1136], ["O", 0.1692, 0.5956, 0.8087], ["Ta", 0.3374, 0.5039, 0.5129], ["O", 0.4059, 0.582, 0.3752], ["O", 0.2772, 0.027, 0.1687], ["Ta", 0.2434, 0.3582, 0.1452], ["O", 0.3362, 0.4935, 0.1246], ["O", 0.3659, 0.9857, 0.9734], ["O", 0.0113, 0.6193, 0.5077], ["O", 0.536, 0.6206, 0.1684], ["O", 0.7867, 0.9753, 0.111], ["Ta", 0.6483, 0.3399, 0.2057], ["O", 0.4163, 0.377, 0.853], ["O", 0.746, 0.5585, 0.5231], ["O", 0.0493, 0.9889, 0.4514], ["O", 0.0622, 0.2636, 0.4976], ["O", 0.9128, 0.1682, 0.0517], ["O", 0.1353, 0.8332, 0.8791], ["O", 0.5626, 0.8387, 0.0657], ["O", 0.6941, 0.2712, 0.5469], ["Ta", 0.1521, 0.998, 0.3189], ["O", 0.372, 0.7152, 0.8296], ["Ta", 0.6813, 0.9113, 0.6787], ["O", 0.3998, 0.8057, 0.2548], ["Ta", 0.9953, 0.8811, 0.7839], ["Ta", 0.8783, 0.9598, 0.4912], ["O", 0.9055, 0.952, 0.9062], ["O", 0.7594, 0.6885, 0.0408], ["O", 0.9249, 0.4541, 0.3941], ["O", 0.7977, 0.4921, 0.8566], ["O", 0.1502, 0.8418, 0.285], ["O", 0.9916, 0.4955, 0.7015], ["O", 0.298, 0.4009, 0.6472], ["Ta", 0.2198, 0.7037, 0.9206], ["Ta", 0.4172, 0.8928, 0.1087], ["O", 0.1445, 0.2562, 0.0511], ["O", 0.2358, 0.1648, 0.628], ["O", 0.2817, 0.1852, 0.8574], ["Ta", 0.9565, 0.9982, 0.0609], ["O", 0.7436, 0.6411, 0.2934], ["O", 0.9835, 0.3971, 0.9636], ["O", 0.048, 0.2651, 0.7534], ["Ta", 0.508, 0.6945, 0.7452], ["Ta", 0.0594, 0.3703, 0.3716], ["Ta", 0.9351, 0.3865, 0.8076], ["Ta", 0.0999, 0.6228, 0.6472], ["O", 0.1156, 0.6451, 0.0404], ["O", 0.8745, 0.7936, 0.4486], ["Ta", 0.3699, 0.64, 0.2266], ["O", 0.4904, 0.2037, 0.6827], ["O", 0.2086, 0.6359, 0.2569], ["O", 0.0433, 0.0458, 0.2093], ["O", 0.9604, 0.6426, 0.2677], ["O", 0.9129, 0.7194, 0.8399], ["Ta", 0.7735, 0.6529, 0.8806], ["Ta", 0.2513, 0.1093, 0.9994], ["O", 0.8101, 0.3759, 0.1485], ["O", 0.6326, 0.2616, 0.8776], ["O", 0.9914, 0.8418, 0.1111], ["O", 0.2036, 0.4519, 0.4299], ["O", 0.6983, 0.9467, 0.524], ["O", 0.6186, 0.4055, 0.7066], ["Ta", 0.0767, 0.716, 0.1883], ["O", 0.6633, 0.4146, 0.3515], ["Ta", 0.6654, 0.2293, 0.7144], ["O", 0.6742, 0.0592, 0.7456], ["O", 0.1073, 0.0351, 0.9843], ["O", 0.0697, 0.0132, 0.7226], ["O", 0.823, 0.2775, 0.751], ["O", 0.5853, 0.5877, 0.8652], ["O", 0.4796, 0.5982, 0.6214], ["O", 0.5823, 0.4028, 0.0612], ["O", 0.8576, 0.8917, 0.67], ["O", 0.9078, 0.1005, 0.5823], ["O", 0.5081, 0.0313, 0.2106], ["Ta", 0.6952, 0.0143, 0.2355], ["Ta", 0.6367, 0.4242, 0.5242], ["Ta", 0.8663, 0.6246, 0.4175], ["O", 0.8134, 0.028, 0.3523], ["O", 0.0682, 0.7789, 0.6662], ["O", 0.2559, 0.2785, 0.2875], ["O", 0.5232, 0.8501, 0.6755], ["O", 0.4995, 0.2668, 0.2737], ["O", 0.6942, 0.182, 0.206], ["O", 0.6544, 0.856, 0.277], ["Ta", 0.5658, 0.4136, 0.8911], ["Ta", 0.6617, 0.7208, 0.1765], ["O", 0.2975, 0.0741, 0.3803], ["Ta", 0.3845, 0.1501, 0.2557], ["O", 0.3569, 0.223, 0.0942], ["O", 0.477, 0.401, 0.4989], ["O", 0.6876, 0.7529, 0.7697], ["O", 0.9888, 0.2552, 0.2711], ["O", 0.0947, 0.4256, 0.1939], ["O", 0.2509, 0.6317, 0.5813], ["O", 0.3261, 0.7506, 0.058]]}, "structure_after_r2scan": {"lattice_angstrom": [[11.276, -0.36, -0.095], [-0.36, 11.534, 0.142], [-0.095, 0.142, 11.386]], "sites_fractional": [["Ta", 0.3429, 0.262, 0.7218], ["Ta", 0.0566, 0.1703, 0.6413], ["Ta", 0.971, 0.2952, 0.1157], ["O", 0.1644, 0.6071, 0.8076], ["Ta", 0.3361, 0.5115, 0.5178], ["O", 0.408, 0.5983, 0.383], ["O", 0.2729, 0.0319, 0.1727], ["Ta", 0.2539, 0.3568, 0.157], ["O", 0.3395, 0.4984, 0.1375], ["O", 0.3637, 0.9996, 0.9792], ["O", 0.0004, 0.6298, 0.5101], ["O", 0.5311, 0.6385, 0.1603], ["O", 0.7879, 0.9567, 0.1177], ["Ta", 0.6641, 0.3315, 0.1977], ["O", 0.431, 0.3717, 0.8461], ["O", 0.7432, 0.5559, 0.5134], ["O", 0.0447, 0.9788, 0.4482], ["O", 0.0528, 0.278, 0.5106], ["O", 0.9159, 0.1552, 0.0546], ["O", 0.1386, 0.838, 0.8788], ["O", 0.5589, 0.8548, 0.0612], ["O", 0.6812, 0.2595, 0.5384], ["Ta", 0.1516, 0.99, 0.32], ["O", 0.377, 0.7121, 0.8485], ["Ta", 0.6818, 0.9098, 0.6794], ["O", 0.3983, 0.8119, 0.2564], ["Ta", 0.9971, 0.8798, 0.7822], ["Ta", 0.877, 0.9557, 0.4891], ["O", 0.9033, 0.935, 0.9064], ["O", 0.7555, 0.698, 0.0295], ["O", 0.9236, 0.4579, 0.3931], ["O", 0.7886, 0.483, 0.8654], ["O", 0.1507, 0.837, 0.2877], ["O", 0.9845, 0.5, 0.7042], ["O", 0.303, 0.4015, 0.6466], ["Ta", 0.2159, 0.71, 0.9238], ["Ta", 0.4175, 0.9032, 0.1093], ["O", 0.1465, 0.2521, 0.0637], ["O", 0.2274, 0.1722, 0.6322], ["O", 0.2768, 0.1937, 0.8617], ["Ta", 0.9547, 0.9877, 0.0591], ["O", 0.7422, 0.652, 0.2806], ["O", 0.984, 0.3879, 0.9658], ["O", 0.0447, 0.2734, 0.7619], ["Ta", 0.5041, 0.6934, 0.7542], ["Ta", 0.0516, 0.3743, 0.3753], ["Ta", 0.9307, 0.387, 0.8103], ["Ta", 0.0928, 0.6336, 0.6488], ["O", 0.108, 0.6429, 0.0374], ["O", 0.8656, 0.7926, 0.4424], ["Ta", 0.3713, 0.6496, 0.2331], ["O", 0.483, 0.1993, 0.6834], ["O", 0.2075, 0.634, 0.2558], ["O", 0.0403, 0.0347, 0.2112], ["O", 0.9595, 0.6399, 0.2642], ["O", 0.9139, 0.712, 0.8279], ["Ta", 0.7714, 0.6478, 0.8777], ["Ta", 0.2512, 0.1156, 0.0053], ["O", 0.8257, 0.3661, 0.1476], ["O", 0.6361, 0.256, 0.8701], ["O", 0.9991, 0.8373, 0.1073], ["O", 0.2045, 0.4529, 0.4275], ["O", 0.6952, 0.9384, 0.5237], ["O", 0.6258, 0.4009, 0.6923], ["Ta", 0.0799, 0.713, 0.185], ["O", 0.6754, 0.4097, 0.3408], ["Ta", 0.6605, 0.2235, 0.7051], ["O", 0.677, 0.0585, 0.7371], ["O", 0.1053, 0.0373, 0.9852], ["O", 0.0626, 0.022, 0.7302], ["O", 0.8209, 0.2792, 0.7409], ["O", 0.5893, 0.5808, 0.8584], ["O", 0.4611, 0.6031, 0.6318], ["O", 0.5972, 0.3987, 0.0562], ["O", 0.8588, 0.8897, 0.6659], ["O", 0.9102, 0.0964, 0.5767], ["O", 0.5057, 0.0301, 0.2121], ["Ta", 0.6949, 0.0123, 0.2326], ["Ta", 0.6396, 0.4152, 0.5116], ["Ta", 0.862, 0.6287, 0.4098], ["O", 0.8098, 0.0297, 0.3523], ["O", 0.0736, 0.7901, 0.6636], ["O", 0.2782, 0.2785, 0.2977], ["O", 0.5209, 0.8469, 0.6821], ["O", 0.5196, 0.2526, 0.2788], ["O", 0.6986, 0.1734, 0.1864], ["O", 0.6447, 0.8561, 0.2778], ["Ta", 0.5856, 0.4061, 0.8844], ["Ta", 0.6634, 0.7366, 0.1677], ["O", 0.3006, 0.0675, 0.3845], ["Ta", 0.3887, 0.1488, 0.2614], ["O", 0.3614, 0.229, 0.101], ["O", 0.4782, 0.4167, 0.4917], ["O", 0.6872, 0.7536, 0.7723], ["O", 0.9871, 0.2494, 0.28], ["O", 0.1038, 0.4163, 0.1997], ["O", 0.2389, 0.6283, 0.5771], ["O", 0.3148, 0.763, 0.0637]]}, "notes_on_the_results": {"known_limit": "Against 12 measured cases on GaN and SiC, ten of this method's conduction edges were within about 0.8 eV, as often high as low. MgO's was about 3 eV too low, and that of an oxide of Al and Ti 1.5 eV too high. So a change in the barrier for electrons between insulators was no better than predicting none. "}, "run_times": ["r²SCAN and HSE06 on the channel's crystal in our DFT code (4 atoms): 11 s on 16 vCPUs (Intel Xeon).", "melt, quench and vibrations of the glass with PET-MAD, 6 runs (98 atoms): 900 to 1,981 s each on 4 vCPUs (AMD EPYC, Intel Xeon).", "r²SCAN relaxation of the glass in our DFT code, 6 runs (98 atoms): 135 to 507 s each on 16 vCPUs (AMD EPYC, Intel Xeon).", "levels of the glass in our DFT code, once with HSE06 and twice with dielectric-dependent PBE0, 6 runs (98 atoms): 205 to 414 s each on 16 vCPUs (AMD EPYC).", "melt and quench of the insulator on the channel with PET-MAD, 10 runs (282 atoms): 647 to 1,406 s each on 16 vCPUs (AMD EPYC, Intel Xeon).", "r²SCAN relaxation of the stack in our DFT code, 10 runs (372 atoms): 353 to 814 s each on 16 vCPUs (AMD EPYC, Intel Xeon)."]}